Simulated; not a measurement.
{"formula": "NaBi2FeO6", "space_group": "R3", "property": "effective masses", "method": {"name": "r²SCAN+U without spin–orbit coupling or phonons, as the bare bands' conductivity masses, averaged over each edge's carriers at 300 K", "program": "The DFT code and BoltzTraP2 26.3.1", "known_error": "We have no test on magnets, whose masses depend strongly on the functional and the U."}, "notes": ["A carrier's mass is the harmonic mean over directions.", "The distance to the next band is the least at one k-point, among the states within 0.1 eV of the edge.", "The masses are averaged over magnetic domains.", "Spin–orbit coupling on its heavy atoms can change the masses markedly.", "The moments are held in their order, which a real crystal may have lost at 300 K. Another order, even of nearly the same energy, can halve or double a heavy mass.", "These masses can depend strongly on the U, and with the same U two codes differed by a quarter in one of our tests. Real carriers in such a crystal may hop as small polarons, which are left out.", "The remaining notes are on the crystal's structure and ground state.", "In our tests on oxides, the gap in r²SCAN with a U missed measured ones by 0.5 eV on average, and was about as often too wide as too narrow.", "r²SCAN+U can choose the wrong magnetic order, or give one to a crystal that really has none."], "values": {"electron_mass_mₑ": 0.59, "electron_masses_by_direction_mₑ": {"in the ab plane": 0.62, "along c": 0.53}, "electron_density_of_states_mass_mₑ": 0.56, "effective_density_of_conduction_states_at_300_K_per_cm3": 1e+19, "distance_to_the_next_conduction_band_of_its_spin_eV": 0.67, "hole_mass_mₑ": 2.1, "hole_masses_by_direction_mₑ": {"in the ab plane": 2.4, "along c": 1.7}, "hole_density_of_states_mass_mₑ": 2.4, "effective_density_of_valence_states_at_300_K_per_cm3": 9.2e+19, "distance_to_the_next_valence_band_of_its_spin_eV": 0.13}, "structure": {"cell": {"a": 5.513, "c": 15.375}, "sites": [["Na", "3a", 0, 0, 0], ["Bi", "3a", 0, 0, 0.2116], ["Bi", "3a", 0, 0, 0.7246], ["Fe", "3a", 0, 0, 0.5183], ["O", "9b", 0.0085, 0.3866, 0.7901], ["O", "9b", 0.0633, 0.7002, 0.2749]], "relaxed_in": "r²SCAN+U (U = 2.5 eV on Fe)", "starting_structure": "a calculated one from the Alexandria database"}, "ground_state": {"method": "r²SCAN+U", "program": "dft", "energy_above_hull_meV_per_atom": 27, "magnetic_order": "antiferromagnetic"}, "notes_on_the_results": {"notes": ["The magnetic cell is twice as large as the crystal's primitive cell. That folds the bands, so the next band can be the same one, brought from another wavevector."]}, "run_times": {"this_property": ["r²SCAN+U single point with band energies, 5 runs (20 atoms, 200 k-points, spin-polarised): from 1.8 min (bands at 277 k-points) to 3.8 min (bands at 320 k-points) on 16 vCPUs (Intel Xeon), summing to 12 min.", "BoltzTraP2, band interpolation and Boltzmann transport (20 atoms, 6 bands, 625 irreducible k-points): 8 s on 4 vCPUs (AMD EPYC).", "Together these used 3.2 vCPU-hours."]}}